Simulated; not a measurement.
{"material": "HfO2 with Sn on 6.25% of the cation sites, as a (111) film at -2% biaxial strain", "wanted": "its permittivity, stiffness and piezoelectric constants", "series": ["HfO2 with 2 X on cation sites, in a cell of 32 formula units, as a (111) film at -2% strain: the element X changes", "Fluorite oxides with 2 Sn on cation sites, in a cell of 32 formula units, as a (111) film at -2% strain: the host changes", "HfO2 with 2 Sn on cation sites, in a cell of 32 formula units, as a (111) film: the strain changes"], "method": "Plane-wave PAW DFT in our DFT code, at 0 K, in a neutral periodic cell of 32 formula units, Hf30Sn2O64, with a smooth cutoff centred at 570 eV (510 in HSE06). Structures were searched with the learned potential PET-MAD, and relaxed on the forces of r²SCAN+rVV10. The cations are in one fixed quasi-random arrangement. The search for the tetragonal phase leans against forms in which Hf and Zr lose their eighth bond, so such a form can lie lower. The film is a bulk cell with no surfaces, whose plane is held at this strain from the same composition's stress-free polar phase (positive is tensile). It can stretch and shear out of that plane. The other phases are clamped to that plane, each in the lowest of the orientations that fit it best. One that wasn't found may last in an orientation that fits less well. Values in r²SCAN, PBEsol and LDA are each relaxed again in that functional, on its own lattice. Gaps are between the last filled and the first empty level on four k-points that include Γ, after a search for lower electronic states, and HSE06's are on the r²SCAN+rVV10 structures. Optical permittivities and Born charges are by perturbation theory, on k-points that our DFT code refines. The ions' harmonic response, the stiffness and the Berry phases are by finite differences on the k-point (¼, ¼, ¼).", "definitions": "Permittivities are relative and at fixed strain, stiffnesses are at fixed field, and piezoelectric constants are the proper ones. All are those of one domain, with no part from moving walls, hopping defects or a change of phase. Axes 1, 2 and 3 are x, y and z, which lie along or near each cell's a, b and c. In the polar phase a is the long axis, and c points along the polarisation as counted from the fluorite structure. The tetragonal phase has a cell like the fluorite's, and its fourfold axis is that of its largest shift, which is usually a. d33f is along the normal of the film, with the plane across it clamped. A mean is a third of the trace. Stiffnesses are the slopes of the stress in the strained state, and C13 is that of σ3. The effective polar frequency is that at which one vibration with all the Born charges' strength would give the ions' part of the permittivity. The shifts are means along axis 3, for a field or a strain along it, and linearity is tested only there. Coordinations are Hoppe's effective ones.", "known_errors": ["Mean errors of r²SCAN+rVV10 against measurements at room temperature, with marks that were set beforehand: monoclinic and polar fluorites' static permittivity, 17% on 4 values (mark 25%); bulk yttria-stabilised zirconia's static permittivity, 21% on 4 values (mark 20%) and 44% on 1 change with doping, which misses; doped tetragonal and cubic films' static permittivity, 41% on 6 values (mark 25%), which misses; yttria-stabilised zirconia's optical permittivity, 9% on 1 value (mark 10%).", "For HfO2 and its alloys alone, the sizes were off by these amounts: static permittivity −31 to +145% (8 values).", "For ZrO2 and its alloys alone, the sizes were off by these amounts: static permittivity −11 to +27% (6 values); optical permittivity +9% (1 value).", "Laboratories differ by up to about half on these permittivities. Stiffnesses, piezoelectric constants, strained films and uncompensated vacancies weren't checked against measurements.", "Against denser k-meshes, in one or two doped cells, the semilocal permittivities, stiffnesses and e33 moved by 0.2% at most, and the shears' e by under 2%, but the one k-point splits tetragonal HfO2's two equal principal values by up to 6%.", "In 16 polar cells VASP, along our DFT code's patterns of shifts, differed on average by 2.9% in the ions' part of ε33, 3.7% in e33 and 0.6% in C33.", "In 3 doped hafnias, the standard deviation between two or three quasi-random arrangements was 0 to 2% in the monoclinic phase's mean static permittivity, 1 to 5% in the polar one's, 18 to 39% in the tetragonal one's and 7 to 43% in e33.", "In 5 doped zirconias, the standard deviation between two or three quasi-random arrangements was 0 to 1% in the monoclinic phase's mean static permittivity, 1 to 10% in the polar one's, 2 to 7% in the tetragonal one's and 3 to 32% in e33."], "doubts": ["Some of these results are doubtful; see the notes after them."], "phases": {"polar orthorhombic (Pca2₁)": {"mean_static_permittivity": {"r²SCAN+rVV10": 19.6, "r²SCAN": 20.2, "PBEsol": 20.9, "LDA": 19.9}, "static_permittivity_normal_to_the_film": {"r²SCAN+rVV10": 20.9, "r²SCAN": 21.6, "PBEsol": 22.3, "LDA": 21.1}, "static_permittivity_11_22_33": {"r²SCAN+rVV10": [17.6, 20.8, 20.6], "r²SCAN": [18.0, 21.5, 21.1], "PBEsol": [18.7, 22.5, 21.4], "LDA": [17.9, 21.5, 20.3]}, "mean_optical_permittivity": {"r²SCAN+rVV10": 4.74, "r²SCAN": 4.71, "PBEsol": 5.15, "LDA": 5.17}, "e33_C_per_m2": {"r²SCAN+rVV10": -1.82, "r²SCAN": -1.66, "PBEsol": -1.75, "LDA": -1.93}, "e31_C_per_m2": {"r²SCAN+rVV10": -1.35, "r²SCAN": -1.58, "PBEsol": -1.34, "LDA": -1.13}, "e32_C_per_m2": {"r²SCAN+rVV10": -1.52, "r²SCAN": -1.52, "PBEsol": -1.48, "LDA": -1.46}, "e15_C_per_m2": {"r²SCAN+rVV10": -0.16, "r²SCAN": -0.21, "PBEsol": -0.15, "LDA": -0.1}, "e24_C_per_m2": {"r²SCAN+rVV10": 0.63, "r²SCAN": 0.63, "PBEsol": 0.67, "LDA": 0.69}, "d33f_pm_per_V": {"r²SCAN+rVV10": -2.52, "r²SCAN": -2.8, "PBEsol": -2.57, "LDA": -2.21}, "C11_C22_C33_GPa": {"r²SCAN+rVV10": [452, 431, 408], "r²SCAN": [429, 430, 414], "PBEsol": [428, 410, 390], "LDA": [465, 429, 400]}, "C23_C13_C12_GPa": {"r²SCAN+rVV10": [144, 138, 186], "r²SCAN": [143, 129, 174], "PBEsol": [140, 135, 179], "LDA": [149, 152, 200]}, "C44_C55_C66_GPa": {"r²SCAN+rVV10": [102, 107, 151], "r²SCAN": [100, 101, 145], "PBEsol": [94, 99, 141], "LDA": [99, 108, 152]}, "gap_eV": {"r²SCAN+rVV10": 4.6, "r²SCAN": 4.56, "PBEsol": 3.88, "LDA": 3.95, "HSE06": 5.72}, "lattice_constants_A": {"r²SCAN+rVV10": [5.187, 4.977, 5.01], "r²SCAN": [5.204, 4.989, 5.027], "PBEsol": [5.187, 4.979, 5.011], "LDA": [5.141, 4.939, 4.966]}, "what_explains_them_in_r²SCAN+rVV10": {"angles_deg": [88.5, 88.6, 88.7], "volume_per_cation_site_A3": 32.31, "density_g_per_cm3": 10.626, "by_element": {"Sn": {"coordination": 6.7, "bond_A": 2.109, "bader_charge_e": 2.62, "mean_born_charge_e": 4.57, "shift_against_O_pm_per_MV_per_cm": 0.6, "shift_against_O_pm_per_percent_of_strain": -1.18}, "Hf": {"coordination": 6.8, "bond_A": 2.117, "bader_charge_e": 2.73, "mean_born_charge_e": 5.2, "shift_against_O_pm_per_MV_per_cm": 0.63, "shift_against_O_pm_per_percent_of_strain": -1.21}, "O": {"coordination": 3.4, "bond_A": 2.115, "bader_charge_e": -1.36, "mean_born_charge_e": -2.58}}, "mean_stress_in_the_plane_GPa": -9.1, "anions'_mean_polar_shift_A": 0.298, "effective_polar_frequency_per_cm": 326, "ions'_part_of_the_permittivity_33": {"linear": 15.9, "between fields of ±1 MV/cm": 15.9}, "with_the_ions_clamped": {"e33_C_per_m2": 0.61, "C33_GPa": 475}, "ions'_part_of_e33_C_per_m2": {"linear": -2.43, "between strains of ±0.5%": -2.43}}}, "tetragonal (P4₂/nmc)": {"orientation": "It has its fourfold axis at about 55° to the film's normal.", "mean_static_permittivity": {"r²SCAN+rVV10": 22.2, "r²SCAN": 22.8, "PBEsol": 23.4, "LDA": 22.1}, "static_permittivity_normal_to_the_film": {"r²SCAN+rVV10": 17.1, "r²SCAN": 16.8, "PBEsol": 17.9, "LDA": 17.8}, "static_permittivity's_principal_values": {"r²SCAN+rVV10": [15.8, 20.4, 30.4], "r²SCAN": [15.9, 20.5, 32.1], "PBEsol": [16.5, 21.7, 32.0], "LDA": [16.3, 20.6, 29.3]}, "mean_optical_permittivity": {"r²SCAN+rVV10": 4.62, "r²SCAN": 4.59, "PBEsol": 5.01, "LDA": 5.04}, "gap_eV": {"r²SCAN+rVV10": 4.51, "r²SCAN": 4.48, "PBEsol": 3.76, "LDA": 3.82, "HSE06": 5.62}, "lattice_constants_A": {"r²SCAN+rVV10": [5.256, 5.093, 5.097], "r²SCAN": [5.287, 5.107, 5.11], "PBEsol": [5.262, 5.1, 5.103], "LDA": [5.195, 5.057, 5.06]}, "share_of_Hf_and_Zr_with_eight_bonds_of_those_that_vacancies_allow": {"r²SCAN+rVV10": 0.0, "r²SCAN": 0.0, "PBEsol": 0.0, "LDA": 0.0}, "what_explains_them_in_r²SCAN+rVV10": {"angles_deg": [86.3, 87.0, 86.7], "volume_per_cation_site_A3": 33.94, "density_g_per_cm3": 10.116, "by_element": {"Sn": {"coordination": 5.5, "bond_A": 2.076, "bader_charge_e": 2.58, "mean_born_charge_e": 4.45, "shift_against_O_pm_per_MV_per_cm": 1.02}, "Hf": {"coordination": 6.3, "bond_A": 2.12, "bader_charge_e": 2.73, "mean_born_charge_e": 5.08, "shift_against_O_pm_per_MV_per_cm": 0.85}, "O": {"coordination": 3.2, "bond_A": 2.121, "bader_charge_e": -1.36, "mean_born_charge_e": -2.52}}, "mean_stress_in_the_plane_GPa": 2.5, "anions'_mean_tetragonal_shift_along_a_b_c_A": [0.35, 0.0, 0.01], "effective_polar_frequency_per_cm": 286, "ions'_part_of_the_permittivity_33": {"linear": 20.5, "between fields of ±1 MV/cm": 20.6}}}, "monoclinic (P2₁/c)": {"orientation": "It has its long axis (when stress-free) at about 55° to the film's normal, its twofold axis at about 55° to the film's normal and the normal within its acute angle.", "mean_static_permittivity": {"r²SCAN+rVV10": 19.8, "r²SCAN": 20.1, "PBEsol": 20.5, "LDA": 19.7}, "static_permittivity_normal_to_the_film": {"r²SCAN+rVV10": 19.0, "r²SCAN": 19.3, "PBEsol": 19.9, "LDA": 19.2}, "static_permittivity's_principal_values": {"r²SCAN+rVV10": [14.2, 19.4, 25.8], "r²SCAN": [14.3, 19.8, 26.2], "PBEsol": [14.9, 20.1, 26.6], "LDA": [14.6, 19.3, 25.3]}, "mean_optical_permittivity": {"r²SCAN+rVV10": 4.54, "r²SCAN": 4.52, "PBEsol": 4.93, "LDA": 4.95}, "gap_eV": {"r²SCAN+rVV10": 4.75, "r²SCAN": 4.72, "PBEsol": 3.99, "LDA": 4.05, "HSE06": 5.86}, "lattice_constants_A": {"r²SCAN+rVV10": [5.013, 5.14, 5.345], "r²SCAN": [5.028, 5.153, 5.364], "PBEsol": [5.018, 5.141, 5.347], "LDA": [4.975, 5.101, 5.295]}, "what_explains_them_in_r²SCAN+rVV10": {"angles_deg": [83.3, 86.9, 88.8], "volume_per_cation_site_A3": 34.14, "density_g_per_cm3": 10.056, "by_element": {"Sn": {"coordination": 5.9, "bond_A": 2.061, "bader_charge_e": 2.61, "mean_born_charge_e": 4.42, "shift_against_O_pm_per_MV_per_cm": 0.45}, "Hf": {"coordination": 6.4, "bond_A": 2.107, "bader_charge_e": 2.73, "mean_born_charge_e": 5.16, "shift_against_O_pm_per_MV_per_cm": 0.42}, "O": {"coordination": 3.3, "bond_A": 2.108, "bader_charge_e": -1.36, "mean_born_charge_e": -2.56}}, "mean_stress_in_the_plane_GPa": -4.3, "effective_polar_frequency_per_cm": 315, "ions'_part_of_the_permittivity_33": {"linear": 10.7, "between fields of ±1 MV/cm": 10.7}}}}, "changes": {"from": "HfO2 with Sn on 6.25% of the cation sites, as a (111) film at 0% biaxial strain", "the polar phase's static permittivity normal to the film": {"r²SCAN+rVV10": 0.3, "r²SCAN": 0.3, "PBEsol": 0.4, "LDA": 0.3, "methods_agree_on_the_sign": "yes"}, "the polar phase's e33, in C/m²": {"r²SCAN+rVV10": -0.19, "r²SCAN": -0.01, "PBEsol": -0.19, "LDA": -0.31, "methods_agree_on_the_sign": "too close to tell"}, "the polar phase's d33 with its plane clamped, in pm/V": {"r²SCAN+rVV10": -0.48, "r²SCAN": -0.3, "PBEsol": -0.57, "LDA": -0.63, "methods_agree_on_the_sign": "yes"}, "the tetragonal phase's static permittivity normal to the film, with its fourfold axis at about 55° to the film's normal": {"r²SCAN+rVV10": -43.1, "r²SCAN": -33.0, "PBEsol": -56.0, "LDA": -47.2, "methods_agree_on_the_sign": "yes", "note": "In at least one method the other case's tetragonal cell is far from its pure phase."}, "the monoclinic phase's static permittivity normal to the film, with its long axis (when stress-free) at about 55° to the film's normal, its twofold axis at about 55° to the film's normal and the normal within its acute angle": {"r²SCAN+rVV10": -0.9, "r²SCAN": -1.0, "PBEsol": -0.8, "LDA": -0.5, "methods_agree_on_the_sign": "yes", "note": "In at least one method the other case's monoclinic cell is far from its pure phase."}}, "r²SCAN+rVV10_structure_of_the_polar_phase": {"cell_A": [[10.373, 0.122, 0.129], [0.113, 9.953, 0.129], [0.113, 0.122, 10.019]], "fractional_positions": {"Sn": "0.9831 0.9939 0.9958; 0.7668 0.4907 0.7458", "Hf": "0.9840 0.9925 0.5004; 0.0155 0.7584 0.7513; 0.0170 0.7589 0.2513; 0.9837 0.4914 0.0002; 0.9850 0.4926 0.4990; 0.0172 0.2595 0.7515; 0.0167 0.2575 0.2516; 0.7646 0.9891 0.7491; 0.7669 0.9892 0.2491; 0.7337 0.7584 0.0005; 0.7325 0.7606 0.4998; 0.7663 0.4892 0.2504; 0.7335 0.2601 0.0005; 0.7333 0.2595 0.5003; 0.4848 0.9914 0.9995; 0.4837 0.9928 0.4995; 0.5158 0.7576 0.7504; 0.5168 0.7585 0.2514; 0.4850 0.4918 0.9997; 0.4839 0.4927 0.4998; 0.5166 0.2587 0.7520; 0.5170 0.2584 0.2516; 0.2657 0.9897 0.7502; 0.2656 0.9892 0.2492; 0.2332 0.7591 0.0014; 0.2331 0.7602 0.5008; 0.2659 0.4899 0.7500; 0.2660 0.4891 0.2491; 0.2338 0.2588 0.0000; 0.2333 0.2600 0.5004", "O": "0.8693 0.8539 0.8756; 0.8805 0.8514 0.6245; 0.8697 0.8529 0.3754; 0.8827 0.8521 0.1238; 0.9342 0.5856 0.8140; 0.8138 0.5872 0.5635; 0.9352 0.5856 0.3140; 0.8142 0.5863 0.0670; 0.8694 0.3536 0.8761; 0.8797 0.3529 0.6258; 0.8704 0.3526 0.3764; 0.8815 0.3515 0.1254; 0.9345 0.0864 0.8115; 0.8133 0.0863 0.5658; 0.9349 0.0855 0.3151; 0.8157 0.0863 0.0654; 0.6181 0.8925 0.8735; 0.6306 0.8969 0.6246; 0.6185 0.8962 0.3736; 0.6324 0.8954 0.1246; 0.6857 0.6606 0.8157; 0.5627 0.6631 0.5647; 0.6863 0.6625 0.3165; 0.5635 0.6617 0.0660; 0.6184 0.3946 0.8745; 0.6320 0.3975 0.6266; 0.6187 0.3954 0.3750; 0.6320 0.3960 0.1257; 0.6853 0.1609 0.8177; 0.5630 0.1637 0.5653; 0.6870 0.1624 0.3163; 0.5647 0.1610 0.0664; 0.3687 0.8529 0.8758; 0.3807 0.8523 0.6248; 0.3696 0.8534 0.3759; 0.3821 0.8516 0.1248; 0.4341 0.5856 0.8141; 0.3138 0.5871 0.5662; 0.4347 0.5857 0.3140; 0.3141 0.5858 0.0658; 0.3699 0.3530 0.8759; 0.3813 0.3524 0.6251; 0.3697 0.3534 0.3760; 0.3821 0.3514 0.1248; 0.4350 0.0852 0.8141; 0.3136 0.0869 0.5665; 0.4348 0.0861 0.3143; 0.3152 0.0863 0.0657; 0.1166 0.8968 0.8769; 0.1311 0.8966 0.6265; 0.1184 0.8956 0.3752; 0.1328 0.8950 0.1262; 0.1856 0.6639 0.8165; 0.0631 0.6627 0.5655; 0.1864 0.6621 0.3172; 0.0639 0.6607 0.0662; 0.1191 0.3962 0.8743; 0.1315 0.3969 0.6249; 0.1188 0.3954 0.3738; 0.1317 0.3940 0.1250; 0.1865 0.1630 0.8164; 0.0624 0.1637 0.5654; 0.1864 0.1619 0.3176; 0.0643 0.1610 0.0651"}}, "notes_on_the_results": {"doubts": ["In every method the tetragonal cell has distorted with the cell's own period, and only 0% of the Hf and Zr that could have eight bonds keep them. That can halve its permittivity.", "In every method the monoclinic cell lies 30 to 33% of the way from the pure phase to the tetragonal phase, so its permittivity can be far from an undistorted one's."]}, "run_times": ["one phase's search with PET-MAD, and its r²SCAN+rVV10 relaxations in our DFT code, 3 runs (96 atoms): 221 to 1,006 s each on 4 vCPUs (AMD EPYC).", "one phase's search with PET-MAD, and its r²SCAN+rVV10 relaxations in our DFT code, 3 runs (96 atoms): 183 to 696 s each on 8 vCPUs (AMD EPYC).", "one phase's r²SCAN+rVV10 relaxations in our DFT code as a clamped film, with starts and steps from PET-MAD, 3 runs (96 atoms): 268 to 867 s each on 8 vCPUs (AMD EPYC, Intel Xeon).", "r²SCAN+rVV10 relaxations and responses to fields and strains, for 3 phases, in our DFT code (96 atoms): 12,426 s on 16 vCPUs (Intel Xeon).", "the phases relaxed again in r²SCAN, in our DFT code, with steps from PET-MAD (96 atoms): 240 s on 8 vCPUs (Intel Xeon).", "r²SCAN relaxations and responses to fields and strains, for 3 phases, in our DFT code (96 atoms): 2,833 s on 16 vCPUs (AMD EPYC).", "the phases relaxed again in PBEsol, in our DFT code, with steps from PET-MAD (96 atoms): 189 s on 8 vCPUs (Intel Xeon).", "PBEsol relaxations and responses to fields and strains, for 3 phases, in our DFT code (96 atoms): 1,374 s on 16 vCPUs (AMD EPYC).", "the phases relaxed again in LDA, in our DFT code, with steps from PET-MAD (96 atoms): 208 s on 8 vCPUs (Intel Xeon).", "LDA relaxations and responses to fields and strains, for 3 phases, in our DFT code (96 atoms): 2,207 s on 16 vCPUs (AMD EPYC).", "HSE06 single points in our DFT code, with a search for lower electronic states (96 atoms): 31 s on one H100."]}